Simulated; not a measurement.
{"formula": "BaGeF6", "space_group": "R-3m", "property": "orbital make-up of the electronic states", "method": {"name": "r²SCAN, with Löwdin's projections of the states", "program": "our DFT code", "known_error": "In our tests on 61 crystals, our DFT code and VASP agreed within 0.05 eV on a centre and 1 point on a share nine times in ten, but another choice of orbitals often changes a share by 10 to 60% of itself, and typically moves a centre by 0.1 eV, or by 0.3 for an early metal's d and 0.7 for a metal's p."}, "notes": ["Our DFT code projects the states on free atoms' orbitals, made orthogonal by Löwdin's method, and our own script averages over energy, so counts and shares are approximate.", "A shell's centre is the mean energy of the middle 80% of its filled states, over all its element's atoms, and its marks are the means around their 10% and 90% points. Its count includes its share of the bonds, so a formally empty shell has one too.", "What a shell has below the lowest energy that is counted, as in the 2s bands of N, O and F, is left out, so its count can be short.", "Energies are from the valence-band top, and states are counted down to −12 eV, or −17 for Ba 5p and Ge 4s. A shell may have gaps between its marks, so its centre is a mean and needn't be a level. Weight in a distant band can pull a mark far out, and the centre too.", "The shares of the highest filled and the lowest empty state are means over any states that are degenerate with them. Those within 0.3 eV can differ, since a flatter band nearby can outweigh that state.", "The empty d shell of Ba is projected on for the shares, and not for the counts.", "The d shell of Ba is wide enough to take in part of the neighbours' states, so its weight in the filled states can be too high.", "These states are calculated without spin–orbit coupling, which would split Ba 5p.", "The remaining notes are on the crystal's structure and ground state.", "A crystal with this formula and space group has been made, but this one began from another, predicted structure, and needn't have the same arrangement of atoms.", "The gap of a halide in r²SCAN is typically 25 to 35% too narrow, by our tests."], "caution": "Some of these results are doubtful; see the notes after them.", "structure": {"cell": {"a": 5.215, "c": 14.466}, "sites": [["Ba", "3a", 0, 0, 0], ["Ge", "3b", 0, 0, 0.5], ["F", "18h", 0.1608, 0.8392, 0.4271]], "relaxed_in": "r²SCAN", "starting_structure": "a calculated one from the Alexandria database"}, "values": {"filled_shells": {"Ba 5p": {"electrons_per_atom": 6.0, "centre_eV": -8.95, "lower_mark_eV": -9.1, "upper_mark_eV": -8.7}, "Ge 4s": {"electrons_per_atom": 0.5, "centre_eV": -6.32, "lower_mark_eV": -6.6, "upper_mark_eV": -6.2}, "Ge 4p": {"electrons_per_atom": 0.7, "centre_eV": -3.64, "lower_mark_eV": -4.0, "upper_mark_eV": -2.8}, "F 2p": {"electrons_per_atom": 5.6, "centre_eV": -1.62, "lower_mark_eV": -4.0, "upper_mark_eV": -0.4}}, "shares_within_0.3_eV_of_the_valence_band_top_percent": {"F 2p": 99}, "shares_within_0.3_eV_of_the_conduction_band_bottom_percent": {"Ge 4s": 26, "F 2p": 15, "the rest": 58}, "shares_of_the_highest_filled_state_percent": {"F 2p": 100}, "shares_of_the_lowest_empty_state_percent": {"Ge 4s": 24, "F 2p": 13, "the rest": 63}}, "ground_state": {"method": "r²SCAN", "program": "our DFT code", "energy_above_hull_meV_per_atom": 63, "magnetic_order": "none"}, "notes_on_the_results": {"notes": ["The highest energy at which Ba 5p holds most of the states is −8.83 eV, and the next band begins 2.10 eV above that.", "The rest of the states lies in shells that aren't named, such as most elements' outer s, or in no orbital, as between the atoms. At the conduction-band bottom it is so large that the named shells are a poor description. Most metals' empty p shells aren't projected on, so their neighbours' counts and shares take in part of that weight.", "The remaining notes are on the crystal's structure and ground state.", "The crystal lies 63 meV per atom above another structure of this formula, a measured one (COD 1010206) in space group R-3m too but with its atoms arranged differently."]}, "run_times": {"this_property": ["Our DFT code, r²SCAN single point with density of states, 2 runs (8 atoms, 6×6×6 k-mesh, 13×13×13 k-mesh for the density of states): 8 to 9 s each on 16 vCPUs (Intel Xeon).", "Of these, the runs added for the analysis of the shells (methods run: r²SCAN) used 2.1 vCPU-minutes.", "Of these, the runs added for the analysis of the band edges (methods run: r²SCAN) used 2.4 vCPU-minutes.", "A calculation may also rest on runs that weren't added for it."]}}